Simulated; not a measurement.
{"formula": "LiSbO3", "space_group": "Pnna", "property": "elastic stiffness", "method": {"name": "r²SCAN, from the stresses under strains of about 1% with the atoms relaxed, at 0 K", "program": "dft", "known_error": "In our tests of r²SCAN on semiconductors and insulators without moments, the bulk modulus was typically 6% from the measured one (167 crystals), and the shear modulus 4%, mostly too high (57)."}, "notes": ["The constants are the independent ones, in Voigt's notation, with x along a and y in the plane of a and b.", "The first three moduli are a polycrystal's, as Hill's means of Reuss's and Voigt's bounds, and they give the sound speeds and the Debye temperature. The hydrostatic bulk modulus is a single crystal's, in the limit of zero pressure. The minimum conductivity is Cahill's estimate of what vibrations alone would carry in the same solid fully disordered, at high temperature, and isn't the crystal's.", "An elastically stable crystal can still have unstable vibrations.", "The values leave out spin–orbit coupling.", "The remaining notes are on the crystal's structure and ground state.", "The gap in r²SCAN is typically 20 to 30% too narrow, by our tests."], "structure": {"cell": {"a": 5.197, "b": 4.892, "c": 8.522}, "sites": [["Li", "4c", 0.25, 0, 0.1919], ["Sb", "4c", 0.25, 0, 0.5948], ["O", "4d", 0.5915, 0.25, 0.25], ["O", "8e", 0.0752, 0.2071, 0.4192]], "relaxed_in": "r²SCAN", "starting_structure": "a measured one from the Crystallography Open Database"}, "values": {"bulk_modulus_GPa": 116, "shear_modulus_GPa": 70.8, "young_modulus_GPa": 177, "poisson_ratio": 0.25, "elastically_stable": true, "elastic_constants_GPa": {"C11": 288, "C12": 41.8, "C13": 95.1, "C22": 150, "C23": 76.2, "C33": 233, "C44": 87.6, "C55": 80.1, "C66": 49.2}, "density_g_per_cm3": 5.42, "hydrostatic_bulk_modulus_GPa": 110, "bulk_modulus_bounds_GPa": [110, 122], "shear_modulus_bounds_GPa": [67.7, 73.9], "universal_anisotropy_index": 0.56, "bulk_over_shear_modulus": 1.64, "young_moduli_along_x_y_z_GPa": [248, 124, 175], "linear_compressibilities_along_x_y_z_per_TPa": [2.15, 5.21, 1.71], "longitudinal_sound_speed_km_per_s": 6.23, "transverse_sound_speed_km_per_s": 3.62, "mean_sound_speed_km_per_s": 4.01, "debye_temperature_K": 540, "minimum_lattice_thermal_conductivity_W_per_m_K": 1.5}, "ground_state": {"method": "r²SCAN", "program": "dft", "energy_above_hull_meV_per_atom": 0, "magnetic_order": "none"}, "run_times": {"this_property": ["r²SCAN relaxation in a fixed cell for the elastic constants, 7 runs (20 atoms, 90 k-points): from 13 s (4 steps) to 26 s (5 steps) on 16 vCPUs (AMD EPYC), summing to 1.9 min."]}}